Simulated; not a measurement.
{"formula": "TaFeRhZn", "space_group": "F-43m", "property": "magnetic ground state among collinear orders", "method": {"name": "r²SCAN", "program": "dft", "known_error": "On metals of V to Ni other than oxides and halides in our tests, it told rightly whether a magnet has a net moment or is an antiferromagnet in 82 of 96, made strong magnets' net moments 14% too large on average, and gave moments to 13 of 22 that have no magnetic order. Its competing phases and elements may have used any of our builds. Put on one zero, their energies agreed within 0.13 meV per atom in nine of ten, but about one magnetic run in fifty ended in another state."}, "notes": ["The moments are spins alone, and a site's is that within a sphere whose radius is about 0.4 of its atom's shortest bond.", "The values with spin–orbit coupling rest on a further run, with no atom moved and the spins started along c. All the others leave it out.", "r²SCAN puts the magnetic metals Cr, Fe and Co too low in energy beside many of their compounds, so one that has been made can seem unstable, most of all where that element is among its competing phases.", "Plain r²SCAN's moments in the antiferromagnetic metals that we tested were about right where the measured ones are large, but 1 to 2 μB too high where those are about 2 μB or less. Plain r²SCAN also gives moments, small or large, to many metals that have no magnetic order."], "caution": "Some of these results are doubtful; see the notes after them.", "values": {"magnetic_order": "antiferromagnetic", "kind_of_order_is_decided_in_this_method": true, "net_moment_μB_per_formula_unit": 0.0, "site_moments_μB": {"Fe": [2.01, -2.01], "Rh": [0.23, -0.23]}, "with_spin_orbit": {"sizes_of_spin_moments_μB": {"Fe": 2.0, "Rh": 0.22}}, "without_it_on_the_same_k_points": {"sizes_of_spin_moments_μB": {"Fe": 2.03, "Rh": 0.23}}, "list_of_orders": [{"order": "weak moments (0.1 μB on Fe)", "energy_meV_per_magnetic_atom": 0}, {"order": "no moments", "energy_meV_per_magnetic_atom": 0.4}]}, "structure": {"cell": {"a": 6.065}, "sites": [["Ta", "4a", 0, 0, 0], ["Fe", "4c", 0.25, 0.25, 0.25], ["Rh", "4d", 0.75, 0.75, 0.75], ["Zn", "4b", 0.5, 0.5, 0.5]], "relaxed_in": "r²SCAN", "starting_structure": "a calculated one from the Open Quantum Materials Database"}, "ground_state": {"method": "r²SCAN", "program": "dft", "energy_above_hull_meV_per_atom": 98}, "notes_on_the_results": {"notes": ["By their coarse meshes of k-points, the list's energies can be several meV off.", "Spins are opposed in 2/3 of the Fe–Fe pairs at 4.29 Å and in none at 6.06 Å. The spins form alternating (100) layers, 3.0 Å apart.", "This is the lowest state found from six collinear starts. The list's distances and energies, per Fe, are from rougher runs with fewer k-points, on the structure relaxed from parallel spins. With the two compared states relaxed and with the full k-points, this state lies 9.1 meV per Fe below the state with weak moments.", "In its magnetic order, a distortion strains the crystal by up to 1.1%, which is averaged out in the structure that is given."]}}